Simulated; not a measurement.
{"formula": "Ga2S3", "space_group": "Cc", "property": "electric field gradients and quadrupole couplings", "method": {"name": "r²SCAN", "program": "dft", "known_error": "In our tests on 74 crystals, 83 quadrupole couplings of various elements lay typically 10% from the measured ones, and within 25% four times in five, though small ones can be far off."}, "notes": ["The gradients are for atoms at rest. Vzz is the tensor's principal value of largest size. A coupling is the size of eQVzz/h, for the isotope's tabulated quadrupole moment Q (Stone, IAEA, INDC(NDS)-0833, 2021). A site's number counts its element's sites in the structure's order.", "The remaining notes are on the crystal's structure and ground state.", "A crystal with this formula and space group has been made, but this one began from another, predicted structure, and needn't have the same arrangement of atoms.", "The gap in r²SCAN is typically 20 to 30% too narrow, by our tests."], "values": {"sites": {"Ga1": {"Vzz_1e21_V_per_m2": -6.09, "asymmetry": 0.24, "Vzz_axis": "towards a neighbouring S", "isotope": "69Ga", "quadrupole_coupling_size_MHz": 25.2, "highest_NQR_line_MHz": 12.7}, "Ga2": {"Vzz_1e21_V_per_m2": -5.85, "asymmetry": 0.24, "Vzz_axis": "towards a neighbouring S", "isotope": "69Ga", "quadrupole_coupling_size_MHz": 24.2, "highest_NQR_line_MHz": 12.2}, "S1": {"Vzz_1e21_V_per_m2": -14.5, "asymmetry": 0.58, "isotope": "33S", "quadrupole_coupling_size_MHz": 24.3, "highest_NQR_line_MHz": 12.8}, "S2": {"Vzz_1e21_V_per_m2": -10.8, "asymmetry": 0.04, "isotope": "33S", "quadrupole_coupling_size_MHz": 18.2, "highest_NQR_line_MHz": 9.1}, "S3": {"Vzz_1e21_V_per_m2": -9.89, "asymmetry": 0.05, "isotope": "33S", "quadrupole_coupling_size_MHz": 16.6, "highest_NQR_line_MHz": 8.3}}}, "structure": {"cell": {"a": 6.416, "b": 11.271, "c": 6.377, "beta": 108.69}, "sites": [["Ga", "4a", 0, 0.0841, 0], ["Ga", "4a", 0.0325, 0.2531, 0.5038], ["S", "4a", 0.1381, 0.413, 0.3655], ["S", "4a", 0.1489, 0.251, 0.8872], ["S", "4a", 0.1527, 0.0795, 0.3826]], "relaxed_in": "r²SCAN", "starting_structure": "a calculated one from the Materials Project"}, "ground_state": {"method": "r²SCAN", "program": "dft", "energy_above_hull_meV_per_atom": 0, "magnetic_order": "none"}, "notes_on_the_results": {"notes": ["By Löwdin's projections, Ga1's p orbital along the axis of Vzz holds 0.58 electrons, and the two across it 0.54 each on average; Ga2's p orbital along the axis of Vzz holds 0.58 electrons, and the two across it 0.54 each on average. These counts move charge from anions to cations, so they compare only between sites with like neighbours, and to about 0.03 electron. In our tests an imbalance of under 0.2 electron followed the gradient poorly."]}, "run_times": {"this_property": ["r²SCAN single point with electric field gradients (10 atoms, 192 k-points): 21 s on 4 vCPUs (AMD EPYC).", "r²SCAN single point (10 atoms, 192 k-points): 27 s on 4 vCPUs (AMD EPYC).", "Together these used 3.2 vCPU-minutes."]}}